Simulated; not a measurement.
{"formula": "MgCd2S3", "space_group": "Imm2", "property": "Seebeck coefficient against doping and temperature", "of": {"carriers": "holes"}, "method": {"name": "Boltzmann equation at a constant relaxation time, on HSE06's bands with spin–orbit coupling, as our own script fitted them to its levels and r²SCAN's", "program": "The DFT code and BoltzTraP2 26.3.1"}, "notes": ["BoltzTraP2 interpolated the bands from 274 k-points that symmetry leaves distinct, and misses further points near the edges by about 1 meV.", "Each mass is that of one parabolic band with as many holes and the same conductivity or Seebeck coefficient.", "The values without an axis are for grains of all orientations side by side.", "While one sign of carrier conducts, the coefficient depends on how the relaxation time changes with energy, and not on its length. The second set of values has scattering in proportion to the density of states, which in doped crystals missed measurements by more, nearly always falling short, and sometimes had the wrong sign.", "Doping only moves the Fermi level in the static crystal's bands, which is crude at 10²¹ per cm³. Phonon drag and polarons are left out, and whether the crystal can be so doped or so heated isn't calculated.", "The remaining notes are on the crystal's structure and ground state.", "The gap in r²SCAN is typically 20 to 30% too narrow, by our tests."], "caution": "Some of these results are doubtful; see the notes after them.", "values": {"net_doping_per_cm3": [1e+18, 1e+19, 1e+20, 1e+21], "seebeck_coefficient_microvolt_per_K": {"300 K": [558, 364, 196, 82], "600 K": [695, 497, 306, 140], "900 K": [759, 560, 364, 182]}, "seebeck_coefficient_with_scattering_by_density_of_states_microvolt_per_K": {"300 K": [453, 260, 100, 51], "600 K": [590, 393, 210, 90], "900 K": [670, 472, 280, 124]}, "seebeck_coefficient_by_axis_microvolt_per_K": {"a": {"300 K": [539, 345, 177, 72], "600 K": [672, 475, 285, 126], "900 K": [739, 541, 346, 168]}, "b": {"300 K": [638, 442, 258, 102], "600 K": [750, 551, 354, 167], "900 K": [800, 601, 403, 209]}, "c": {"300 K": [577, 382, 210, 85], "600 K": [707, 509, 316, 144], "900 K": [763, 565, 368, 181]}}, "conductivity_over_relaxation_time_1e18_per_ohm_m_s": {"300 K": [0.03, 0.3, 2.7, 24], "600 K": [0.026, 0.26, 2.5, 24], "900 K": [0.024, 0.24, 2.4, 23]}, "conductivity_over_relaxation_time_by_axis_1e18_per_ohm_m_s": {"a": {"300 K": [0.059, 0.58, 5.0, 36], "600 K": [0.043, 0.43, 4.1, 34], "900 K": [0.036, 0.36, 3.5, 32]}, "b": {"300 K": [0.0083, 0.085, 0.98, 14], "600 K": [0.012, 0.12, 1.3, 15], "900 K": [0.014, 0.14, 1.5, 16]}, "c": {"300 K": [0.023, 0.22, 2.2, 22], "600 K": [0.022, 0.22, 2.2, 22], "900 K": [0.021, 0.21, 2.1, 21]}}, "fermi_level_below_the_valence_band_top_eV": {"300 K": [-0.1, -0.03, 0.04, 0.16], "600 K": [-0.27, -0.15, -0.02, 0.15], "900 K": [-0.46, -0.28, -0.1, 0.11]}, "conductivity_mass_in_electron_masses": {"300 K": [0.94, 0.95, 1.0, 1.2], "600 K": [1.1, 1.1, 1.1, 1.2], "900 K": [1.2, 1.2, 1.2, 1.2]}, "seebeck_mass_in_electron_masses": {"300 K": [1.6, 1.7, 2.0, 2.9], "600 K": [2.4, 2.4, 2.5, 2.8], "900 K": [2.6, 2.6, 2.6, 2.7]}, "highest_power_factor_over_relaxation_time_1e10_W_per_m_K2_s": {"300 K": 16, "600 K": 47, "900 K": 75}, "doping_at_that_power_factor_per_cm3": {"300 K": 7e+20, "600 K": 1e+21, "900 K": 1e+21}, "seebeck_coefficient_at_that_power_factor_microvolt_per_K": {"300 K": 96, "600 K": 140, "900 K": 182}, "with_a_coefficient_of_at_least_100_microvolt_per_K": {"highest_power_factor_over_relaxation_time_1e10_W_per_m_K2_s": {"300 K": 16}, "doping_at_that_power_factor_per_cm3": {"300 K": 7e+20}, "seebeck_coefficient_at_that_power_factor_microvolt_per_K": {"300 K": 101}}, "gap_of_these_bands_eV": 2.77}, "structure": {"cell": {"a": 4.107, "b": 12.308, "c": 5.796}, "sites": [["Mg", "2a", 0, 0, 0], ["Cd", "4d", 0, 0.3347, 0.0031], ["S", "2b", 0, 0.5, 0.2676], ["S", "4d", 0, 0.162, 0.2444]], "relaxed_in": "r²SCAN", "starting_structure": "a calculated one from the Alexandria database"}, "ground_state": {"method": "r²SCAN", "program": "dft", "energy_above_hull_meV_per_atom": 12, "magnetic_order": "none"}, "notes_on_the_results": {"notes": ["The bands are r²SCAN's, corrected by a fit to HSE06's own levels at 51 k-points. Near the edges the fit misses a point that is left out of it by about 2 meV, on average.", "The bands have a gap of 2.77 eV, against a gap of 2.24 eV in r²SCAN with spin–orbit coupling.", "Within 0.3 eV of their top, the valence bands have maxima at Γ (one valley), at Γ (one valley, 0.06 eV lower) and at Γ (one valley, 0.12 eV lower).", "The highest power factor is sought among the dopings of 10¹⁷ to 10²¹ per cm³ that give the coefficient the carriers' own sign, and leave the Fermi level within 0.5 eV of the gap. At 600 and 900 K it is still rising at one of those limits. At 300 K its coefficient is under 100 μV/K in size, so the carriers' own conduction of heat would leave a poor thermoelectric."], "on_the_method": {"known_error": "In our only tests with gaps over 1 eV in r²SCAN, on three oxides and TiCoSb, whose gaps reach 2.2 eV, it fell short of all 14 measured coefficients, typically by a third."}}, "run_times": {"this_property": ["r²SCAN+SOC single point with band energies, 3 runs (6 atoms, 64 k-points): from 13 s (bands at 50 k-points) to 27 s (bands at 138 k-points) on 16 vCPUs (AMD EPYC), summing to 56 s.", "r²SCAN+SOC single point with band energies, 3 runs (6 atoms, 64 k-points): from 19 s (bands at 6 k-points) to 23 s (bands at 15 k-points) on 4 vCPUs (AMD EPYC), summing to 62 s.", "Gaussian-process model of a hybrid's correction to the bands, 3 runs: 2 s each on 4 vCPUs (AMD EPYC), summing to 6 s.", "HSE06+SOC single point with band energies, 2 runs (6 atoms, 48 k-points, light settings): 96 s (bands at 16 k-points) and 1.9 min (bands at 20 k-points) on 16 vCPUs (AMD EPYC).", "BoltzTraP2, band interpolation and Boltzmann transport (6 atoms, 12 bands, 274 irreducible k-points): 8 s on 4 vCPUs (AMD EPYC).", "BoltzTraP2, band interpolation and search for valleys (6 atoms, 12 bands, 274 irreducible k-points): 4 s on 4 vCPUs (AMD EPYC).", "Together these used 75 vCPU-minutes."]}}